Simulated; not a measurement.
{"formula": "Ca3Ni2Ga4", "space_group": "C2/m", "property": "orbital make-up of the electronic states", "method": {"name": "r²SCAN, with Löwdin's projections of the states", "program": "our DFT code", "known_error": "In our tests on 61 crystals, our DFT code and VASP agreed within 0.05 eV on a centre and 1 point on a share nine times in ten, but another choice of orbitals often changes a share by 10 to 60% of itself, and typically moves a centre by 0.1 eV, or by 0.3 for an early metal's d and 0.7 for a metal's p."}, "notes": ["Our DFT code projects the states on free atoms' orbitals, made orthogonal by Löwdin's method, and our own script averages over energy, so counts and shares are approximate.", "A shell's centre is the mean energy of the middle 80% of its filled states, over all its element's atoms, and its marks are the means around their 10% and 90% points. Its count includes its share of the bonds, so a formally empty shell has one too.", "Energies are from the Fermi level, and states are counted down to −12 eV, or −17 for Ga 4s and Ga 4p. A shell may have gaps between its marks, so its centre is a mean and needn't be a level. Weight in a distant band can pull a mark far out, and the centre too.", "Densities of states are of both spins, and are converged to about 5%, except beside narrow peaks and in dips. Those at the Fermi level are averaged over about 0.1 eV, so beside a steep edge they take in its tail.", "The rest of the states lies in shells that aren't named, such as most elements' outer s, or in no orbital, as between the atoms. Most metals' empty p shells aren't projected on, so their neighbours' counts and shares take in part of that weight.", "The empty d shell of Ca is projected on for the shares, and not for the counts.", "The d shell of Ca is wide enough to take in part of the neighbours' states, so its weight at the Fermi level can be too high."], "values": {"filled_shells": {"Ni 3d": {"electrons_per_atom": 8.9, "centre_eV": -1.81, "lower_mark_eV": -2.7, "upper_mark_eV": -0.9}, "Ga 4s": {"electrons_per_atom": 1.4, "centre_eV": -6.18, "lower_mark_eV": -8.1, "upper_mark_eV": -2.4}, "Ga 4p": {"electrons_per_atom": 2.7, "centre_eV": -2.06, "lower_mark_eV": -5.3, "upper_mark_eV": -0.4}}, "states_at_the_fermi_level_per_eV_per_atom": 0.48, "mean_states_per_eV_per_atom_in_ranges_from_the_fermi_level": {"−1.5 to 0 eV": 0.71, "−0.3 to 0 eV": 0.54, "0 to 0.3 eV": 0.45, "0 to 1.5 eV": 0.47}, "shares_at_the_fermi_level_percent": {"Ga 4p": 45, "Ca 3d": 23, "Ni 3d": 22, "Ga 4s": 4, "the rest": 6}, "states_at_the_fermi_level_per_eV_per_atom_of_its_element": {"Ca 3d": 0.33, "Ni 3d": 0.47, "Ga 4s": 0.042, "Ga 4p": 0.48}}, "structure": {"cell": {"a": 10.788, "b": 4.265, "c": 8.178, "beta": 103.88}, "sites": [["Ca", "2a", 0, 0, 0], ["Ca", "4i", 0.3885, 0, 0.308], ["Ni", "4i", 0.3053, 0, 0.6363], ["Ga", "4i", 0.1167, 0, 0.4108], ["Ga", "4i", 0.2751, 0, 0.918]], "relaxed_in": "r²SCAN", "starting_structure": "a calculated one from the Alexandria database"}, "ground_state": {"method": "r²SCAN", "program": "our DFT code", "energy_above_hull_meV_per_atom": 49, "magnetic_order": "none"}, "notes_on_the_results": {"notes": ["Within 1.5 eV of the Fermi level the density of states, per eV and atom and averaged over about 0.1 eV, is highest (1.53) at the lower end of that range. Within 1.5 eV of the Fermi level it is lowest (0.43) at +0.85 eV."]}, "run_times": {"this_property": ["Our DFT code, r²SCAN single point with density of states, 2 runs (9 atoms, 405 k-points, 2,601-point k-mesh for the density of states): 43 to 53 s each on 16 vCPUs (AMD EPYC).", "Of these, the runs added for the analysis of the shells (methods run: r²SCAN) used 11 vCPU-minutes.", "Of these, the runs added for the analysis of the Fermi level (methods run: r²SCAN) used 14 vCPU-minutes.", "A calculation may also rest on runs that weren't added for it."]}}